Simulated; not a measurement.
{"formula": "Ag2AuTe5", "space_group": "C2/m", "property": "relaxed structure and formation energy", "method": {"name": "r²SCAN+rVV10", "program": "dft"}, "notes": ["A learned potential took the relaxation's first steps, and DFT finished it. No distortion of lower symmetry was looked for, except any that an order of spins or orbitals brings, so the crystal may be unstable against one.", "The values with spin–orbit coupling rest on a further run, with no atom moved. All the others leave it out.", "The hull is built from a list of measured and predicted phases of these elements, in the same method. Most of those were relaxed by a learned potential and then loosely by DFT, which in a few left the potential's cell as it was.", "In our tests the cohesive energies of 22 transition metals missed by 0.4 eV per atom on average, and a compound carries its elements' errors in proportion.", "The states at the Fermi level are averaged over about 0.1 eV.", "A label such as Ag1 counts that element's sites, in the structure's order.", "The crystal's structure is within 0.1 Å of space group I4/m.", "The formation energy is relative to fcc Ag, fcc Au and trigonal Te.", "Our list of phases has no other structure of this formula, so none was compared."], "values": {"formation_energy_eV_per_atom": -0.005, "energy_above_hull_meV_per_atom": 68, "cohesive_energy_eV_per_atom": 2.84, "band_gap_eV": 0.0, "states_at_fermi_level_per_eV_per_atom": 0.27, "unenhanced_sommerfeld_coefficient_mJ_per_K2_per_mol_of_atoms": 0.65, "density_g_per_cm3": 8.23, "volume_Å3_per_atom": 26.49, "magnetic_order": "none", "formation_energy_with_spin_orbit_eV_per_atom": 0.002, "band_gap_with_spin_orbit_eV": 0.0, "states_at_fermi_level_with_spin_orbit_per_eV_per_atom": 0.28, "dimensions_of_bonding": 3, "is_polar": false, "nearest_neighbours_Å": {"Ag–Te": 2.73, "Au–Te": 2.79}, "neighbours": {"Ag1": "4 Te (2 at 2.73 and 2 at 3.22 Å) and 2 Ag at 3.00 Å", "Ag2": "4 Te (2 at 2.73 and 2 at 3.22 Å) and 2 Ag at 3.00 Å", "Au": "6 Te (2 at 2.79, 2 at 2.89 and 2 at 3.00 Å) [AuTe₆ octahedron]", "Te1": "2 Au at 3.00 Å and 4 Te (2 at 3.08 and 2 at 3.18 Å)", "Te2": "2 Ag at 2.73 and 3.22 Å, 1 Au at 2.79 Å and 3 Te (2 at 3.06 and 1 at 3.18 Å)", "Te3": "2 Ag at 2.73 and 3.22 Å, 1 Au at 2.89 Å and 3 Te (2 at 3.04 and 1 at 3.08 Å)"}, "lowest_mixture_of_other_formulas": [{"formula": "AgAuTe4", "space_group": "P2/c", "share_of_atoms": 0.75, "formation_energy_eV_per_atom": -0.076, "structure_is_from": "the Materials Project"}, {"formula": "Ag2Te", "space_group": "P2_1/c", "share_of_atoms": 0.188, "formation_energy_eV_per_atom": -0.081, "structure_is_from": "the Materials Project"}, {"formula": "Te", "share_of_atoms": 0.062}], "energy_above_that_mixture_meV_per_atom": 68}, "structure": {"cell": {"a": 11.885, "b": 5.992, "c": 8.377, "beta": 134.72}, "sites": [["Ag", "2a", 0, 0, 0], ["Ag", "2b", 0, 0.5, 0], ["Au", "2c", 0, 0, 0.5], ["Te", "2d", 0, 0.5, 0.5], ["Te", "4i", 0.213, 0, 0.9674], ["Te", "4i", 0.2626, 0, 0.5415]], "relaxed_in": "r²SCAN+rVV10", "before_relaxation": {"source": "a calculated one from the Alexandria database", "space_group": "P-1", "cell": {"a": 5.982, "b": 6.711, "c": 6.745, "alpha": 78.89, "beta": 63.75, "gamma": 64.25}, "sites": [["Ag", "1a", 0, 0, 0], ["Ag", "1d", 0.5, 0, 0], ["Au", "1g", 0, 0.5, 0.5], ["Te", "1h", 0.5, 0.5, 0.5], ["Te", "2i", 0.2134, 0.5449, 0.0297], ["Te", "2i", 0.2594, 0.0282, 0.455]]}}, "notes_on_the_results": {"notes": ["The crystal's relaxation began in space group P-1 with 8 atoms in the primitive cell, and ended within 0.03 Å of the higher symmetry of space group C2/m.", "Through its 4 Te, each Ag shares edges with 2 Au, and corners with 4 Ag (Ag–Te–Ag 172 to 176°). Through its 6 Te, Au shares edges with 4 Ag, and corners with 2 Au (Au–Te–Au 180°).", "No lower state came from starting with parallel spins."], "on_the_method": {"known_error": "On compounds with a large volume per atom in our tests, it missed measured formation enthalpies by 0.06 eV per atom and volumes by 1.7% on average. Its competing phases and elements may have used any of our builds. Put on one zero, their energies agreed within 0.13 meV per atom in nine of ten, but about one magnetic run in fifty ended in another state."}}, "run_times": {"relaxation_and_ground_state": ["The learned potential PET-MAD, first guess at the structure, which DFT may not use (8 atoms): 11 s on 4 vCPUs (AMD EPYC).", "r²SCAN+rVV10 single point, 4 runs (8 atoms): from 4 s (180 k-points, light settings) to 16 s (180 k-points, spin-polarised, light settings) on 16 vCPUs, summing to 40 s.", "r²SCAN+rVV10 relaxation, 2 runs (8 atoms): 34 s (6×6×6 k-mesh, 10 steps) and 2.6 min (504 k-points, 15 steps) on 16 vCPUs (Intel Xeon).", "r²SCAN+rVV10 single point with band energies (8 atoms, 252 k-points, bands at 584 k-points): 13 s on 16 vCPUs (AMD EPYC).", "r²SCAN+rVV10 single point with density of states (8 atoms, 5×5×5 k-mesh, 10×10×10 k-mesh for the density of states): 24 s on 16 vCPUs (Intel Xeon).", "r²SCAN+rVV10+SOC single point with density of states (8 atoms, 5×5×5 k-mesh, 10×10×10 k-mesh for the density of states): 43 s on 16 vCPUs (AMD EPYC).", "Together these used 84 vCPU-minutes."]}}